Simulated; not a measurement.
{"formula": "C6H18I2N2", "space_group": "P2_1/c", "property": "effective masses", "method": {"name": "r²SCAN+rVV10 without spin–orbit coupling or phonons, as the bare bands' conductivity masses, averaged over each edge's carriers at 300 K", "program": "The DFT code and BoltzTraP2 26.3.1", "known_error": "We have no test on crystals of molecules, whose masses depend strongly on the functional, and whose real carriers often hop as small polarons."}, "notes": ["A carrier's mass is the harmonic mean over directions.", "The distance to the next band is the least at one k-point, among the states within 0.1 eV of the edge.", "Spin–orbit coupling on its heavy atoms can change the masses markedly.", "The remaining notes are on the crystal's structure and ground state.", "In a crystal of molecules, the gap in r²SCAN+rVV10 was typically 35 to 45% narrower than by G₀W₀ in our tests.", "With spin–orbit coupling a gap in r²SCAN+rVV10 is usually too narrow, so it needn't be nearer the real one than the gap without."], "values": {"electron_mass_mₑ": 0.93, "electron_masses_by_direction_mₑ": {"at 27° from [101]": 0.61, "at 11° from [10−1]": 0.95, "along b": 1.9}, "electron_density_of_states_mass_mₑ": 1.0, "effective_density_of_conduction_states_at_300_K_per_cm3": 2.6e+19, "conduction_bottom_at": "Γ", "distance_to_the_next_conduction_band_eV": 0.03, "hole_mass_mₑ": 2.9, "hole_masses_by_direction_mₑ": {"normal to the bc plane": 1.1, "along c": 9.0, "along b": 31}, "hole_density_of_states_mass_mₑ": 4.6, "effective_density_of_valence_states_at_300_K_per_cm3": 2.5e+20, "valence_top_at": "Γ", "distance_to_the_next_valence_band_eV": 0.0}, "structure": {"cell": {"a": 4.779, "b": 12.565, "c": 9.756, "beta": 90.5}, "sites": [["C", "4e", 0.0291, 0.0581, 0.3192], ["C", "4e", 0.0768, 0.0195, 0.0638], ["C", "4e", 0.1056, 0.5135, 0.3094], ["H", "4e", 0.1015, 0.5438, 0.0916], ["H", "4e", 0.1215, 0.7139, 0.2067], ["H", "4e", 0.1476, 0.1014, 0.0462], ["H", "4e", 0.1533, 0.2035, 0.4017], ["H", "4e", 0.1598, 0.0694, 0.7874], ["H", "4e", 0.2, 0.199, 0.2334], ["H", "4e", 0.2356, 0.0239, 0.3387], ["H", "4e", 0.2659, 0.5285, 0.5802], ["H", "4e", 0.3041, 0.5549, 0.3287], ["N", "4e", 0.0661, 0.1762, 0.311], ["I", "4e", 0.4448, 0.7035, 0.9165]], "relaxed_in": "r²SCAN+rVV10", "starting_structure": "a measured one from the Crystallography Open Database"}, "ground_state": {"method": "r²SCAN+rVV10", "program": "dft", "energy_above_hull_meV_per_atom": 54, "magnetic_order": "none"}, "run_times": {"this_property": ["r²SCAN+rVV10 single point with band energies, 6 runs (56 atoms, 16 k-points): from 8 s (bands at 38 k-points) to 89 s (bands at 320 k-points) on 16 vCPUs, summing to 3.8 min.", "BoltzTraP2, band interpolation and Boltzmann transport (56 atoms, 12 bands, 510 irreducible k-points): 23 s on 4 vCPUs (AMD EPYC).", "Together these used 62 vCPU-minutes."]}}